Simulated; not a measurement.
{"formula": "Sc6MoO12", "space_group": "R-3", "property": "Bader charges", "method": {"name": "r²SCAN, with Bader's analysis of the density", "program": "our DFT code", "known_error": "In our tests on over 100 crystals, our DFT code's and VASP's mean charges of an element differed by 0.01 e in the median, and by about 0.3 e at most, in perchlorates, where our DFT code's match a calculation with all the electrons."}, "notes": ["Sites are numbered by element in the order of the structure's list, and are given only where an element's atoms differ by 0.05 e or more.", "A Bader charge is not an oxidation state: in a salt it's usually smaller, and in an alloy it also counts how the atoms share the space.", "Our own script averages the atoms' charges, and gives any maximum of the density on a bond between two like atoms of a non-metal or metalloid to those atoms.", "The remaining notes are on the crystal's structure and ground state.", "The gap in r²SCAN is typically 20 to 30% too narrow, by our tests."], "values": {"mean_charges_e": {"Sc": 2.11, "Mo": 2.92, "O": -1.3}, "charges_of_unlike_sites_e": {"O1": -1.24, "O2": -1.36}, "mean_basin_volumes_Å3": {"Sc": 8.5, "Mo": 8.4, "O": 13.0}}, "structure": {"cell": {"a": 9.228, "c": 8.729}, "sites": [["Sc", "18f", 0.0336, 0.2504, 0.6391], ["Mo", "3a", 0, 0, 0], ["O", "18f", 0.0251, 0.185, 0.8798], ["O", "18f", 0.0245, 0.217, 0.3946]], "relaxed_in": "r²SCAN", "starting_structure": "a calculated one from the Alexandria database"}, "ground_state": {"method": "r²SCAN", "program": "our DFT code", "energy_above_hull_meV_per_atom": 9, "magnetic_order": "none"}, "run_times": {"this_property": ["Our DFT code, r²SCAN single point with Bader charges (19 atoms, 160 k-points): 33 s on 4 vCPUs (Intel Xeon)."]}}